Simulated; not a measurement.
{"material": "amorphous SiO₂/largely crystalline HfO₂ with an oxide layer of 75% W and 25% Ce", "family": "dipole layers between amorphous silica and largely crystalline hafnia", "design": {"dopant": "W", "codopant": "Ce", "share": 25}, "added_cations_1e14_per_cm2": {"Ce": 1.81, "W": 5.44}, "method": "Learned potentials made this structure. NEP89 quenched the two films, and PET-MAD relaxed them, and then, with every mass set to 25 u, melted the middle of the stack at 5000 K, held it at 3200 K for 4.5 ps, cooled it to 1400 K in 9 ps and then to 100 K, and relaxed it. r²SCAN at 500 eV (PAW, Γ point, dipole correction) then relaxed it for up to 12 steps, towards 0.12 eV/Å. Atoms tagged 0 stayed where the potentials put them, and those tagged 2 moved as one body. The undoped stacks' and crystalline oxides' values were calculated beforehand in the DFT code, with the same PAW files. A threshold shift is the vacuum step of a blank, which is the same stack with a layer of HfO₂, less this stack's.", "check_against_measurements": "This method missed its check: for six elements, differences between mean shifts were 0.32 V off, where 0.25 was allowed and predicting no change gives 0.44. That supports a large change's direction, and not its size. The other quantities are unchecked. No measured shift was compared for Ce. No measured shift was compared for W.", "limits": "There is no silicon channel, gate metal or fixed charge, and the layer was put at the interface by hand. The potentials have no explicit long-range electrostatics. PET-MAD's energies favour large dipoles more than r²SCAN's do, so it probably exaggerates differences between layers. The slab's free faces can set its gap. The melt's height is fixed by an assumed volume for each oxide, which the added thickness mostly repeats.", "note": "This is one small glass. Its step scatters from glass to glass by 0.6 to 1.2 V, depending on the layer, so only the mean of many is a prediction. A state's shares are as the DFT code divides it among the atoms, and another division would give other shares.", "zero_of_the_shifts": "The blank only adds HfO₂ to HfO₂, which should shift nothing, yet its vacuum step lies 0.26 ± 0.05 V from that of the stack with no layer, for an unknown cause. So the zero of these shifts is unsure by about that much, and those from the blank were mostly more negative than the measured ones.", "threshold_shift_of_all_cells_V": {"mean": -0.38, "standard_error": 0.066, "cells": 123, "mean_from_the_stack_with_no_layer": -0.108}, "r2SCAN": {"vacuum_step_hafnia_less_silica_eV": -1.747, "slab_gap_eV": 1.597, "highest_filled_state_shares": {"O": 0.97, "Si": 0.0, "Hf": 0.0, "W": 0.02, "Ce": 0.0}, "lowest_empty_state_shares": {"O": 0.03, "Si": 0.0, "Hf": 0.0, "W": 0.0, "Ce": 0.96}, "threshold_shift_V": 0.602, "largest_force_left_eV_per_angstrom": 0.07, "dopants": {"Ce": {"effective_coordination_number": 3.52, "oxygen_bond_angstrom": 2.122, "share_of_its_oxygens_on_Si": 0.5, "share_of_its_oxygens_on_Hf": 0.5}, "W": {"effective_coordination_number": 4.19, "oxygen_bond_angstrom": 1.824, "share_of_its_oxygens_on_Si": 0.12, "share_of_its_oxygens_on_Hf": 0.62}}, "Si_O_Si_bridges": 44, "oxygens_on_one_Si": 8, "O_O_bonds": 0}, "structure_from_the_learned_potentials": {"cell_angstrom": [10.5, 10.5, 30.0], "elements": "O O O O O O O O O Si O O Si Si O Si Si Si O O O O O O O Si O O O O O Si O O O O O O O O O O Si Si Si O Si O O O Si O O O Si Si O O Si Si Si O Si O Si Si O O Si O Si Si O Hf O O Hf Hf Hf O O Hf Hf O O O O Hf O O O O Hf Hf Hf Hf Hf O O O O Hf Hf O O O Hf O Hf O O O Hf Hf O O Hf O O Hf O Hf O O O Hf Hf O O O O O O Hf O O O O O O O O O O O O O O O W O O W O O O W W W Ce O O O W O Ce O O O O O O O O", "tags": "011011101101010001010010001001110010000111001101111111010001000001001111211122121221111211221111112221122222122211212222221212211111221222121111111111111111111111111111111111", "positions_angstrom": [[2.528, 2.356, 7.543], [2.557, 7.675, 10.749], [9.49, 0.668, 10.189], [9.384, 2.866, 5.27], [0.46, 2.562, 12.443], [5.278, 4.06, 20.145], [10.348, 0.373, 13.591], [5.701, 1.542, 7.928], [4.702, 1.878, 10.393], [2.366, 8.509, 9.375], [9.777, 0.232, 5.54], [0.789, 4.629, 11.041], [1.121, 2.605, 8.317], [9.787, 1.87, 13.276], [4.651, 5.591, 5.0], [5.046, 5.304, 8.155], [5.757, 1.38, 6.315], [9.925, 9.745, 9.531], [10.267, 6.33, 7.356], [1.398, 8.854, 12.898], [6.161, 8.542, 7.658], [0.676, 4.146, 8.16], [2.457, 6.382, 12.886], [8.3, 8.687, 5.988], [2.06, 7.514, 8.141], [2.782, 2.344, 5.924], [5.97, 10.296, 16.847], [6.246, 7.569, 5.215], [6.214, 5.723, 7.123], [8.967, 8.642, 10.241], [1.059, 9.491, 9.597], [9.984, 5.604, 11.081], [2.756, 3.814, 5.236], [6.211, 10.37, 5.841], [7.257, 2.123, 9.972], [10.495, 1.789, 7.476], [9.468, 9.701, 7.994], [2.093, 6.323, 5.831], [4.251, 1.66, 5.702], [3.866, 9.075, 9.01], [1.253, 2.274, 9.883], [6.248, 8.366, 10.187], [6.706, 8.83, 6.161], [8.045, 3.649, 5.857], [1.611, 7.484, 12.086], [2.422, 0.814, 13.123], [3.29, 5.213, 5.819], [7.63, 7.73, 12.291], [8.485, 1.904, 12.321], [4.766, 6.615, 9.059], [1.343, 10.255, 13.686], [5.491, 4.002, 9.044], [7.331, 10.309, 11.412], [0.158, 7.005, 11.536], [1.117, 7.121, 6.87], [8.114, 1.146, 10.954], [1.428, 1.684, 5.276], [7.371, 4.934, 5.028], [9.78, 4.975, 8.122], [1.358, 3.133, 11.277], [6.162, 5.963, 5.517], [6.855, 2.518, 5.88], [9.676, 9.382, 6.424], [8.59, 4.231, 7.296], [10.389, 1.69, 5.844], [5.254, 8.198, 8.962], [3.717, 4.89, 7.349], [0.492, 8.458, 6.178], [7.548, 8.749, 11.052], [9.324, 5.449, 9.592], [5.777, 2.389, 9.326], [7.375, 6.124, 12.517], [3.511, 9.076, 25.0], [5.232, 1.705, 17.191], [6.722, 7.996, 21.065], [3.531, 2.55, 20.935], [1.762, 2.676, 24.569], [1.762, 7.925, 24.567], [7.438, 6.515, 17.492], [7.014, 6.635, 24.936], [8.636, 0.575, 18.832], [3.511, 5.261, 23.469], [5.262, 7.924, 24.568], [2.492, 3.376, 14.809], [3.175, 5.731, 18.909], [1.12, 4.205, 16.922], [7.279, 5.455, 21.321], [0.015, 0.011, 23.469], [5.723, 7.019, 16.388], [7.916, 8.617, 17.859], [0.01, 3.826, 24.993], [5.261, 9.391, 23.18], [1.544, 1.707, 20.859], [5.672, 5.208, 15.319], [5.463, 6.485, 20.747], [8.484, 7.325, 21.055], [5.641, 1.948, 20.911], [5.871, 6.257, 18.76], [0.013, 6.637, 24.936], [3.513, 1.386, 24.942], [1.762, 4.14, 23.178], [4.191, 7.18, 17.777], [3.01, 9.41, 19.873], [8.764, 9.395, 23.176], [1.764, 1.413, 22.988], [8.765, 6.666, 22.982], [8.762, 2.674, 24.562], [0.013, 9.078, 24.993], [8.799, 1.051, 20.776], [7.009, 3.824, 24.989], [5.259, 1.412, 22.982], [7.013, 1.385, 24.933], [8.877, 4.253, 20.383], [1.666, 6.227, 20.697], [5.262, 6.663, 22.984], [9.137, 3.828, 18.513], [5.26, 2.674, 24.563], [8.761, 4.143, 23.174], [8.768, 1.415, 22.98], [0.011, 5.26, 23.467], [1.764, 6.662, 22.984], [7.012, 0.008, 23.467], [0.11, 0.268, 21.367], [3.512, 3.827, 24.995], [3.393, 0.121, 21.365], [7.011, 5.26, 23.467], [3.512, 0.009, 23.473], [0.769, 6.614, 18.839], [5.262, 1.318, 19.117], [0.628, 1.38, 16.919], [8.783, 10.466, 15.965], [9.411, 6.861, 16.875], [1.765, 9.389, 23.176], [8.763, 7.927, 24.564], [6.963, 0.371, 21.361], [3.512, 6.635, 24.939], [0.012, 1.385, 24.939], [5.26, 4.141, 23.173], [1.797, 8.156, 20.653], [7.012, 9.076, 24.993], [3.391, 3.135, 18.09], [10.296, 5.598, 21.308], [7.372, 4.812, 16.493], [3.551, 5.549, 21.331], [4.286, 10.084, 11.724], [5.157, 1.669, 13.257], [3.065, 8.902, 17.758], [1.644, 9.946, 15.293], [1.723, 3.957, 20.231], [1.789, 0.094, 17.026], [7.535, 2.759, 20.7], [2.917, 3.168, 11.703], [10.049, 7.781, 18.308], [6.083, 5.698, 11.615], [3.515, 5.75, 16.234], [7.072, 5.819, 14.056], [3.503, 4.017, 19.689], [3.997, 1.231, 12.082], [7.75, 10.425, 17.317], [4.026, 5.282, 11.885], [9.587, 8.573, 19.952], [8.747, 5.326, 12.077], [0.449, 9.155, 17.612], [2.776, 4.046, 16.338], [4.59, 4.808, 13.698], [9.181, 3.163, 16.614], [4.884, 3.469, 16.179], [1.906, 0.552, 19.121], [10.152, 2.657, 20.766], [7.263, 1.922, 17.055], [9.447, 2.704, 14.619], [3.339, 0.938, 16.714], [4.413, 7.969, 19.742], [8.578, 6.3, 19.287]]}, "structure_after_r2SCAN": {"cell_angstrom": [10.5, 10.5, 30.0], "elements": "O O O O O O O O O Si O O Si Si O Si Si Si O O O O O O O Si O O O O O Si O O O O O O O O O O Si Si Si O Si O O O Si O O O Si Si O O Si Si Si O Si O Si Si O O Si O Si Si O Hf O O Hf Hf Hf O O Hf Hf O O O O Hf O O O O Hf Hf Hf Hf Hf O O O O Hf Hf O O O Hf O Hf O O O Hf Hf O O Hf O O Hf O Hf O O O Hf Hf O O O O O O Hf O O O O O O O O O O O O O O O W O O W O O O W W W Ce O O O W O Ce O O O O O O O O", "tags": "011011101101010001010010001001110010000111001101111111010001000001001111211122121221111211221111112221122222122211212222221212211111221222121111111111111111111111111111111111", "positions_angstrom": [[2.528, 2.356, 7.543], [2.549, 7.692, 10.756], [9.482, 0.665, 10.189], [9.384, 2.866, 5.27], [0.476, 2.581, 12.442], [5.43, 3.952, 20.176], [10.406, 0.389, 13.629], [5.701, 1.542, 7.928], [4.65, 1.859, 10.348], [2.364, 8.512, 9.372], [9.777, 0.232, 5.54], [0.836, 4.635, 11.022], [1.121, 2.605, 8.317], [9.824, 1.871, 13.286], [4.651, 5.591, 5.0], [5.046, 5.304, 8.155], [5.757, 1.38, 6.315], [9.924, 9.743, 9.528], [10.267, 6.33, 7.356], [1.41, 8.85, 12.916], [6.161, 8.542, 7.658], [0.676, 4.146, 8.16], [2.458, 6.376, 12.893], [8.3, 8.687, 5.988], [2.06, 7.514, 8.141], [2.782, 2.344, 5.924], [6.098, 10.25, 16.883], [6.246, 7.569, 5.215], [6.214, 5.723, 7.123], [8.977, 8.628, 10.238], [1.061, 9.503, 9.592], [10.016, 5.591, 11.078], [2.756, 3.814, 5.236], [6.211, 10.37, 5.841], [7.223, 2.095, 10.021], [10.495, 1.789, 7.476], [9.468, 9.701, 7.994], [2.093, 6.323, 5.831], [4.251, 1.66, 5.702], [3.868, 9.073, 9.016], [1.276, 2.27, 9.885], [6.252, 8.369, 10.192], [6.706, 8.83, 6.161], [8.045, 3.649, 5.857], [1.618, 7.482, 12.094], [2.464, 0.795, 13.103], [3.29, 5.213, 5.819], [7.651, 7.676, 12.276], [8.513, 1.878, 12.345], [4.774, 6.615, 9.061], [1.394, 10.25, 13.703], [5.489, 3.995, 9.043], [7.365, 10.274, 11.458], [0.167, 6.999, 11.545], [1.117, 7.121, 6.87], [8.115, 1.123, 10.979], [1.428, 1.684, 5.276], [7.371, 4.934, 5.028], [9.78, 4.975, 8.122], [1.382, 3.135, 11.273], [6.162, 5.963, 5.517], [6.855, 2.518, 5.88], [9.676, 9.382, 6.424], [8.59, 4.231, 7.296], [10.389, 1.69, 5.844], [5.26, 8.199, 8.963], [3.717, 4.89, 7.349], [0.492, 8.458, 6.178], [7.563, 8.72, 11.055], [9.337, 5.441, 9.6], [5.768, 2.382, 9.322], [7.422, 6.068, 12.514], [3.652, 9.015, 25.06], [5.343, 1.646, 17.262], [6.89, 7.937, 21.139], [3.67, 2.495, 21.019], [1.903, 2.614, 24.629], [1.904, 7.863, 24.627], [7.581, 6.432, 17.534], [7.155, 6.574, 24.996], [8.75, 0.51, 18.886], [3.652, 5.199, 23.529], [5.403, 7.862, 24.628], [2.624, 3.282, 14.917], [3.338, 5.669, 18.991], [1.269, 4.133, 17.012], [7.422, 5.395, 21.37], [0.157, -0.051, 23.528], [5.886, 6.952, 16.443], [8.062, 8.549, 17.887], [0.151, 3.765, 25.053], [5.402, 9.329, 23.24], [1.678, 1.64, 20.906], [5.79, 5.154, 15.35], [5.616, 6.46, 20.799], [8.649, 7.258, 21.11], [5.773, 1.865, 20.964], [6.02, 6.192, 18.82], [0.154, 6.575, 24.996], [3.654, 1.325, 25.002], [1.904, 4.078, 23.238], [4.35, 7.122, 17.824], [3.169, 9.36, 19.91], [8.906, 9.333, 23.236], [1.905, 1.352, 23.048], [8.906, 6.604, 23.042], [8.903, 2.612, 24.622], [0.154, 9.016, 25.053], [8.936, 0.979, 20.828], [7.15, 3.763, 25.049], [5.4, 1.35, 23.042], [7.154, 1.323, 24.993], [9.008, 4.175, 20.429], [1.807, 6.174, 20.752], [5.403, 6.601, 23.044], [9.253, 3.812, 18.556], [5.402, 2.613, 24.623], [8.903, 4.082, 23.234], [8.909, 1.353, 23.04], [0.153, 5.198, 23.527], [1.906, 6.6, 23.044], [7.154, -0.053, 23.527], [0.248, 0.206, 21.431], [3.653, 3.766, 25.055], [3.54, 0.048, 21.424], [7.152, 5.198, 23.527], [3.653, -0.052, 23.533], [0.912, 6.553, 18.897], [5.371, 1.21, 19.188], [0.753, 1.306, 16.98], [8.927, 10.458, 16.037], [9.558, 6.803, 16.922], [1.906, 9.327, 23.236], [8.905, 7.865, 24.624], [7.106, 0.299, 21.424], [3.653, 6.574, 24.999], [0.154, 1.324, 24.999], [5.401, 4.08, 23.233], [1.981, 8.092, 20.714], [7.154, 9.014, 25.053], [3.558, 3.067, 18.158], [10.428, 5.541, 21.358], [7.533, 4.745, 16.512], [3.7, 5.473, 21.392], [4.376, 10.061, 11.761], [5.222, 1.723, 13.18], [3.208, 8.836, 17.797], [1.743, 9.93, 15.3], [1.863, 3.887, 20.297], [1.912, 0.017, 17.054], [7.67, 2.677, 20.74], [2.935, 3.168, 11.724], [10.179, 7.71, 18.364], [6.122, 5.622, 11.638], [3.655, 5.702, 16.312], [7.152, 5.779, 14.066], [3.649, 3.956, 19.767], [4.038, 1.212, 12.06], [7.872, 10.352, 17.374], [4.044, 5.258, 11.943], [9.722, 8.526, 20.004], [8.797, 5.276, 12.085], [0.602, 9.084, 17.662], [2.917, 3.988, 16.428], [4.63, 4.852, 13.777], [9.267, 3.068, 16.663], [5.037, 3.404, 16.229], [2.048, 0.491, 19.178], [10.286, 2.587, 20.797], [7.381, 1.87, 17.151], [9.493, 2.712, 14.631], [3.467, 0.868, 16.764], [4.582, 7.929, 19.793], [8.727, 6.264, 19.331]]}, "run_times": ["melt and quench of 2 cells with the learned potential PET-MAD, 64 runs (174 atoms): 2,205 to 5,605 s each on 4 vCPUs (AMD EPYC, Intel Xeon).", "r²SCAN relaxation, 128 runs (174 atoms): 479 to 16,549 s each on 16 vCPUs (AMD EPYC, Intel Xeon).", "HSE06 single point, 4 runs (174 atoms): 662 to 1,140 s each on 16 vCPUs (AMD EPYC, Intel Xeon)."]}